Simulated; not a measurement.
{"formula": "CsRbAl2As2O7", "space_group": "Imm2", "property": "relaxed structure and formation energy", "method": {"name": "r²SCAN", "program": "dft", "known_error": "On oxides and halides in our tests, it missed measured formation enthalpies by 0.07 eV per atom and volumes by 1% on average. Its competing phases and elements may have used any of our builds. Put on one zero, their energies agreed within 0.13 meV per atom in nine of ten, but about one magnetic run in fifty ended in another state."}, "notes": ["A learned potential took the relaxation's first steps, and DFT finished it. No distortion of lower symmetry was looked for, except any that an order of spins or orbitals brings, so the crystal may be unstable against one.", "The hull is built from a list of measured and predicted phases of these elements, in the same method. Most of those were relaxed by a learned potential and then loosely by DFT, which in a few left the potential's cell as it was.", "A label such as O1 counts that element's sites, in the structure's order.", "Our list of phases has no other structure of this formula, so none was compared.", "The gap in r²SCAN is typically 20 to 30% too narrow, by our tests."], "structure": {"cell": {"a": 5.498, "b": 9.81, "c": 8.817}, "sites": [["Cs", "2a", 0, 0, 0], ["Rb", "2b", 0, 0.5, 0.1487], ["Al", "4d", 0, 0.3361, 0.741], ["As", "4d", 0, 0.204, 0.4153], ["O", "2b", 0, 0.5, 0.8128], ["O", "4d", 0, 0.3428, 0.5409], ["O", "8e", 0.2424, 0.2598, 0.2981]], "relaxed_in": "r²SCAN", "before_relaxation": {"source": "a calculated one from the Open Quantum Materials Database", "space_group": "Imm2", "cell": {"a": 5.513, "b": 9.678, "c": 8.845}, "sites": [["Cs", "2a", 0, 0, 0], ["Rb", "2b", 0, 0.5, 0.1501], ["Al", "4d", 0, 0.3352, 0.7439], ["As", "4d", 0, 0.2029, 0.4162], ["O", "2b", 0, 0.5, 0.8223], ["O", "4d", 0, 0.345, 0.5442], ["O", "8e", 0.2432, 0.2642, 0.2982]]}}, "values": {"formation_energy_eV_per_atom": -2.307, "energy_above_hull_meV_per_atom": 9, "cohesive_energy_eV_per_atom": 4.94, "band_gap_eV": 4.13, "gap_is_direct": false, "least_direct_gap_eV": 4.25, "density_g_per_cm3": 3.73, "volume_Å3_per_atom": 18.29, "magnetic_order": "none", "dimensions_of_bonding": 3, "is_polar": true, "nearest_neighbours_Å": {"Al–O": 1.73, "As–O": 1.76, "Rb–O": 2.96, "Cs–O": 3.17}, "neighbours": {"Cs": "14 O (8 at 3.17 to 3.28 and 6 at 3.89 to 3.90 Å) and 4 Al at 3.83 Å", "Rb": "5 O (1 at 2.96 and 4 at 3.01 Å), 6 As (2 at 3.74 and 4 at 3.97 Å) and 2 Al at 3.94 Å [2 more O at 3.79 Å]", "Al": "4 O (1 at 1.73, 1 at 1.76 and 2 at 1.77 Å) [AlO₄ tetrahedron, angles 106 to 113°]", "As": "3 O (1 at 1.76 and 2 at 1.77 Å) and 3 Rb (1 at 3.74 and 2 at 3.97 Å)", "O1": "2 Al at 1.73 Å (137° apart) and 1 Rb at 2.96 Å", "O2": "1 As at 1.76 Å, 1 Al at 1.76 Å (As–O–Al 127°) and 2 Cs at 3.17 Å", "O3": "1 As at 1.77 Å, 1 Al at 1.77 Å (As–O–Al 127°), 1 Rb at 3.01 Å and 2 Cs at 3.28 and 3.90 Å"}, "shortest_distances_of_other_pairs_Å": {"Al–Al": 3.22, "Cs–As": 4.07}, "lowest_mixture_of_other_formulas": [{"formula": "Cs2Al2As2O7", "space_group": "Imm2", "share_of_atoms": 0.5, "formation_energy_eV_per_atom": -2.315, "structure_is_from": "the Materials Project"}, {"formula": "Rb2Al2As2O7", "space_group": "P-3m1", "share_of_atoms": 0.5, "formation_energy_eV_per_atom": -2.318, "structure_is_by_analogy": true}], "energy_above_that_mixture_meV_per_atom": 9}, "notes_on_the_results": {"notes": ["Through its 4 O, Al shares corners with 1 Al (Al–O–Al 137°) and 3 As. Through its 3 O, As shares corners with 3 Al. That count leaves out Cs and Rb.", "The formation energy is relative to bcc Cs, bcc Rb, fcc Al, black As (not its usual form) and O₂ molecules.", "No moments survive from a start with parallel spins.", "The band gap is indirect, from the zone-boundary point k = (0.5, 0, 0.5) to a point near k = (0, 0, 0.77). The least direct gap lies at a point near k = (0, 0, 0.78). Here k is in the reciprocal axes of the conventional cell."]}, "run_times": {"relaxation_and_ground_state": ["The learned potential PET-MAD, first guess at the structure, which DFT may not use (13 atoms): 12 s on 4 vCPUs (Intel Xeon).", "r²SCAN single point, 2 runs (13 atoms): 28 s (45 k-points, spin-polarised) and 35 s (192 k-points) on 4 vCPUs (Intel Xeon).", "r²SCAN relaxation (13 atoms, 45 k-points, 5 steps): 38 s on 4 vCPUs (Intel Xeon).", "r²SCAN single point with band energies, 2 runs (13 atoms, 45 k-points): 26 s (bands at 19 k-points) and 36 s (bands at 51 k-points) on 4 vCPUs (Intel Xeon).", "Together these used 12 vCPU-minutes."]}}